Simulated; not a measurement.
{"formula": "Ba2CuTeO6", "space_group": "I4/mmm", "property": "relaxed structure and formation energy", "method": {"name": "r²SCAN", "program": "dft", "known_error": "On oxides and halides in our tests, it missed measured formation enthalpies by 0.07 eV per atom and volumes by 1% on average. Its competing phases and elements may have used any of our builds. Put on one zero, their energies agreed within 0.13 meV per atom in nine of ten, but about one magnetic run in fifty ended in another state."}, "notes": ["A learned potential took the relaxation's first steps, and DFT finished it. No distortion of lower symmetry was looked for, except any that an order of spins or orbitals brings, so the crystal may be unstable against one.", "The values with spin–orbit coupling rest on a further run, with no atom moved and the spins started along c. All the others leave it out.", "The hull is built from a list of measured and predicted phases of these elements, in the same method. Most of those were relaxed by a learned potential and then loosely by DFT, which in a few left the potential's cell as it was.", "In our tests the cohesive energies of 22 transition metals missed by 0.4 eV per atom on average, and a compound carries its elements' errors in proportion.", "A label such as O1 counts that element's sites, in the structure's order.", "The formation energy is relative to bcc Ba, fcc Cu, trigonal Te and O₂ molecules.", "Its gap is called direct or indirect in the zone of the magnetic cell, which is twice as large as the crystal's primitive cell and folds its bands.", "r²SCAN can choose the wrong magnetic order, or give one to a crystal that really has none."], "caution": "Some of these results are doubtful; see the notes after them.", "structure": {"cell": {"a": 5.588, "c": 8.73}, "sites": [["Ba", "4d", 0, 0.5, 0.25], ["Cu", "2a", 0, 0, 0], ["Te", "2b", 0, 0, 0.5], ["O", "4e", 0, 0, 0.2813], ["O", "8h", 0.2524, 0.2524, 0]], "relaxed_in": "r²SCAN", "before_relaxation": {"source": "a calculated one from the Open Quantum Materials Database", "space_group": "Fm-3m", "cell": {"a": 8.145}, "sites": [["Ba", "8c", 0.25, 0.25, 0.25], ["Cu", "4a", 0, 0, 0], ["Te", "4b", 0.5, 0.5, 0.5], ["O", "24e", 0.2584, 0, 0]]}}, "values": {"formation_energy_eV_per_atom": -1.998, "energy_above_hull_meV_per_atom": 7, "cohesive_energy_eV_per_atom": 4.73, "band_gap_eV": 1.02, "gap_is_direct": false, "least_direct_gap_eV": 1.2, "density_g_per_cm3": 6.85, "volume_Å3_per_atom": 13.63, "magnetic_order": "antiferromagnetic", "kind_of_order_is_decided_in_this_method": false, "net_moment_μB_per_formula_unit": 0.0, "formation_energy_with_spin_orbit_eV_per_atom": -1.991, "band_gap_with_spin_orbit_eV": 1.01, "dimensions_of_bonding": 3, "is_polar": false, "nearest_neighbours_Å": {"Te–O": 1.91, "Cu–O": 1.99, "Ba–O": 2.81}, "neighbours": {"Ba": "12 O (4 at 2.81 and 8 at 2.94 Å) [BaO₁₂ cuboctahedron]", "Cu": "6 O (4 at 1.99 and 2 at 2.46 Å) [CuO₆ octahedron, uneven bonds]", "Te": "6 O (2 at 1.91 and 4 at 1.96 Å) [TeO₆ octahedron]", "O1": "1 Te at 1.91 Å, 1 Cu at 2.46 Å (Te–O–Cu 180°) and 4 Ba at 2.81 Å", "O2": "1 Te at 1.96 Å, 1 Cu at 1.99 Å (Te–O–Cu 180°) and 4 Ba at 2.94 Å"}, "shortest_distances_of_other_pairs_Å": {"Ba–Cu": 3.55, "Ba–Ba": 3.95}, "lowest_mixture_of_other_formulas": [{"formula": "Ba3Te2O9", "space_group": "P6_3/mmc", "share_of_atoms": 0.467, "formation_energy_eV_per_atom": -2.157, "structure_is_from": "the Materials Project"}, {"formula": "Ba3TeO6", "space_group": "P-1", "share_of_atoms": 0.333, "formation_energy_eV_per_atom": -2.497, "structure_is_by_analogy": true}, {"formula": "CuO", "space_group": "C2/c", "share_of_atoms": 0.2, "formation_energy_eV_per_atom": -0.771, "structure_is_from": "the Materials Project"}], "energy_above_that_mixture_meV_per_atom": -5}, "measured": ["Measured at an unlisted temperature, in space group I4/m: a = 5.590 Å and c = 8.643 Å (Iwanaga et al., Journal of Solid State Chemistry 147, 291, 1999; COD 1521262). The relaxed volume is 0.9% larger. The relaxed crystal is more symmetric than the measured one: its cell's shape differs by strains of up to 0.7%, and its atoms are displaced by up to 0.08 Å.", "Measured on Ba2CuTeO6 (I4/m): volume 13.50 Å³/atom (diffraction)."], "notes_on_the_results": {"notes": ["The crystal's relaxation began in space group Fm-3m with 10 atoms in the primitive cell, and didn't keep that symmetry.", "Through its 12 O, Ba shares faces with 6 Ba, 4 Cu and 4 Te, and corners with 12 Ba. Through its 6 O, Cu shares faces with 8 Ba, and corners with 6 Te. Through its 6 O, Te shares faces with 8 Ba, and corners with 6 Cu.", "The crystal lies 7 meV per atom above another structure of this formula, one from the Materials Project in space group P-1. That structure has a formation energy of −2.005 eV per atom and 14.2 Å³ per atom, and is listed with 20 atoms in its primitive cell. On its own mesh of k-points, that structure's gap is 1.0 eV in r²SCAN (a full calculation may find another magnetic order, and a gap that differs by about 1 eV).", "Another structure of this formula, a measured one (COD 1521262) in space group I4/m, is level with the crystal, and has nearly the same volume.", "The magnetic order is undecided, since the states that were compared may fill their orbitals differently.", "Against the structure on which the magnetic orders were first compared, the lowest one's relaxation strains the crystal by up to 5.3% and shifts atoms by up to 0.12 Å.", "The starting structure's symmetry leaves electrons in a partly filled degenerate level, so strains that split it were tried too, and led to this state.", "Without a U, the gap in r²SCAN of a compound with moments on an open d shell can be several times too narrow."]}, "run_times": {"relaxation_and_ground_state": ["The learned potential PET-MAD, first guess at the structure, which DFT may not use (10 atoms): 15 s on 4 vCPUs (AMD EPYC).", "r²SCAN single point, 14 runs: from 5 s (10 atoms, 6×6×6 k-mesh, light settings) to 30 s (20 atoms, 96 k-points, spin-polarised, light settings) on 4 vCPUs (Intel Xeon), summing to 3.6 min.", "r²SCAN single point, 4 runs (spin-polarised): from 13 s (20 atoms, 150 k-points) to 20 s (40 atoms, 64 k-points, light settings) on 16 vCPUs (Intel Xeon), summing to 66 s.", "r²SCAN relaxation, 3 runs (spin-polarised): from 5 s (10 atoms, 7×7×7 k-mesh, 5 steps) to 36 s (20 atoms, 72 k-points, 8 steps) on 16 vCPUs, summing to 60 s.", "r²SCAN single point with band energies, 3 runs (20 atoms, 150 k-points, spin-polarised): from 16 s (bands at 10 k-points) to 42 s (bands at 54 k-points) on 16 vCPUs (Intel Xeon), summing to 88 s.", "r²SCAN single point with band energies (20 atoms, 32 k-points, bands at 12 k-points, spin-polarised): 35 s on 4 vCPUs (Intel Xeon).", "r²SCAN+SOC single point with band energies (20 atoms, 32 k-points, bands at 12 k-points): 29 s on 16 vCPUs (Intel Xeon).", "Together these used 83 vCPU-minutes."]}}